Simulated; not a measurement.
{"formula": "EuAg2SiS4", "space_group": "I222", "property": "electric field gradients and quadrupole couplings", "method": {"name": "r²SCAN", "program": "dft", "known_error": "In our tests on 74 crystals, none a known magnet or with a U, 83 quadrupole couplings lay typically 10% from the measured ones, but small ones can be far off, and in four salts with nearly degenerate d orbitals Fe's Mössbauer splittings were mostly 1.6 to 3 times too large."}, "notes": ["The gradients are for atoms at rest. Vzz is the tensor's principal value of largest size. A coupling is the size of eQVzz/h, for the isotope's tabulated quadrupole moment Q (Stone, IAEA, INDC(NDS)-0833, 2021).", "Spin–orbit coupling is left out, which can move the gradients at and beside Eu. In our tests it moved some heavy elements' by next to nothing, and Bi's in Bi₂Se₃ by over half.", "We haven't compared a gradient at Eu with measurement, so the known error doesn't cover it.", "The gradients are those of the magnetic state, whose order, uneven filling of the orbitals or slight distortion can give a site a gradient or an asymmetry that the structure's symmetry forbids. Where it makes a site's atoms differ, the largest is given. An NQR line leaves out the hyperfine field of that order, which would split it.", "The remaining notes are on the crystal's structure and ground state.", "r²SCAN can make the volume of a compound of divalent Eu 5% too small.", "r²SCAN puts europium's filled 4f states too high, so the real gap may be much wider than r²SCAN's.", "r²SCAN can choose the wrong magnetic order, or give one to a crystal that really has none."], "caution": "The crystal's structure or ground state is in some doubt; see the notes after the results.", "structure": {"cell": {"a": 6.78, "b": 6.811, "c": 7.491}, "sites": [["Ag", "4i", 0, 0, 0.2958], ["Eu", "2b", 0.5, 0, 0], ["Si", "2d", 0, 0.5, 0], ["S", "8k", 0.1823, 0.3159, 0.1604]], "relaxed_in": "r²SCAN", "starting_structure": "a calculated one from the Open Quantum Materials Database"}, "values": {"sites": {"Ag": {"Vzz_1e21_V_per_m2": 12.0, "asymmetry": 0.8}, "Eu": {"Vzz_1e21_V_per_m2": -8.68, "asymmetry": 0.07, "isotope": "151Eu", "quadrupole_coupling_size_MHz": 190, "highest_NQR_line_MHz": 56.8}, "Si": {"Vzz_1e21_V_per_m2": 0.68, "asymmetry": 0.07}, "S": {"Vzz_1e21_V_per_m2": 9.03, "asymmetry": 0.69, "Vzz_axis": "towards a neighbouring Si", "isotope": "33S", "quadrupole_coupling_size_MHz": 15.2, "highest_NQR_line_MHz": 8.16}}}, "ground_state": {"method": "r²SCAN", "program": "dft", "energy_above_hull_meV_per_atom": 0, "magnetic_order": "ferromagnetic", "kind_of_order_is_decided_in_this_method": false}, "notes_on_the_results": {"notes": ["By Löwdin's projections, S's p orbital along the axis of Vzz holds 1.38 electrons, and the two across it 1.70 each on average. These counts move charge from anions to cations, so they compare only between sites with like neighbours, and to about 0.03 electron. In our tests such counts followed large changes of a gradient, but not always those of about 10%.", "The remaining notes are on the crystal's structure and ground state.", "The magnetic order is undecided, since the lowest states are too close to rank with confidence."]}, "run_times": {"this_property": ["r²SCAN single point with electric field gradients (8 atoms, 256 k-points, spin-polarised): 55 s on 4 vCPUs (AMD EPYC).", "r²SCAN single point (8 atoms, 256 k-points, spin-polarised): 50 s on 4 vCPUs (AMD EPYC).", "Together these used 7.0 vCPU-minutes."]}}